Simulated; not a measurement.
{"formula": "K2TlMoF6", "space_group": "P2_1/c", "property": "effective masses", "method": {"name": "r²SCAN+U without spin–orbit coupling or phonons, as the bare bands' conductivity masses, averaged over each edge's carriers at 300 K", "program": "The DFT code and BoltzTraP2 26.3.1"}, "notes": ["A carrier's mass is the harmonic mean over directions.", "The distance to the next band is the least at one k-point, among the states within 0.1 eV of the edge.", "A density-of-states mass is that of one band with both spins which would hold as many carriers.", "Spin–orbit coupling on its heavy atoms can change the masses markedly.", "The moments are held in their order, which a real crystal may have lost at 300 K. Another order, even of nearly the same energy, can halve or double a heavy mass.", "These masses can depend strongly on the U, and with the same U two codes differed by a quarter in one of our tests. Real carriers in such a crystal may hop as small polarons, which are left out.", "Coordinates of k are in the reciprocal axes of the conventional cell.", "The remaining notes are on the crystal's structure and ground state.", "The gap in r²SCAN+U may be too narrow, but a U on Mo or W can also open a gap in a crystal that is really a metal.", "r²SCAN+U can choose the wrong magnetic order, or give one to a crystal that really has none."], "caution": "Some of these results are doubtful; see the notes after them.", "structure": {"cell": {"a": 6.229, "b": 6.63, "c": 10.669, "beta": 124.08}, "sites": [["K", "4e", 0.2218, 0.0531, 0.7402], ["Tl", "2a", 0, 0, 0], ["Mo", "2d", 0.5, 0, 0.5], ["F", "4e", 0.1847, 0.1652, 0.4583], ["F", "4e", 0.2586, 0.7493, 0.4138], ["F", "4e", 0.4102, 0.0777, 0.2878]], "relaxed_in": "r²SCAN+U (U = 2.7 eV on Mo)", "starting_structure": "a calculated one from the Alexandria database"}, "values": {"electron_mass_mₑ": 1.1, "electron_masses_by_direction_mₑ": {"at 17° from the normal to the ab plane": 0.96, "along b": 1.1, "at 17° from a": 1.2}, "electron_density_of_states_mass_mₑ": 0.8, "effective_density_of_conduction_states_at_300_K_per_cm3": 1.8e+19, "conduction_bottom_at": "zone-boundary point k = (0.5, 0, 0)", "distance_to_the_next_conduction_band_of_its_spin_eV": 0.0, "distance_to_the_conduction_bottom_of_the_other_spin_eV": 0.13, "hole_mass_mₑ": 6.0, "hole_masses_by_direction_mₑ": {"at 11° from the normal to the ab plane": 3.6, "along b": 8.4, "at 11° from a": 9.9}, "hole_density_of_states_mass_mₑ": 4.1, "effective_density_of_valence_states_at_300_K_per_cm3": 2.1e+20, "valence_top_at": "Γ", "distance_to_the_next_valence_band_of_its_spin_eV": 0.0, "distance_to_the_valence_top_of_the_other_spin_eV": 1.74}, "ground_state": {"method": "r²SCAN+U", "program": "dft", "energy_above_hull_meV_per_atom": 10, "magnetic_order": "ferromagnetic", "kind_of_order_is_decided_in_this_method": false}, "notes_on_the_results": {"notes": ["The remaining notes are on the crystal's structure and ground state.", "The magnetic order is undecided, since the lowest states are too close to rank with confidence.", "The gap depends on the order: in r²SCAN+U and on the same k-points, another state, with opposed spins and no net moment, has a gap that is 0.12 eV wider."], "on_the_method": {"known_error": "We have no test on magnets or on bands as narrow as its holes', whose masses depend strongly on the functional and the U, and whose real carriers often hop as small polarons."}}, "run_times": {"this_property": ["r²SCAN+U single point with band energies, 5 runs (20 atoms, 120 k-points, spin-polarised): from 49 s (bands at 48 k-points) to 1.8 min (bands at 320 k-points) on 16 vCPUs (Intel Xeon), summing to 6.6 min.", "BoltzTraP2, band interpolation and Boltzmann transport (20 atoms, 10 bands, 559 irreducible k-points): 8 s on 4 vCPUs (AMD EPYC).", "Together these used 1.8 vCPU-hours."]}}